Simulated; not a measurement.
{"material": "amorphous Si₁O₁.₂₂N₀.₅₂ on monolayer MoSe₂", "family": "amorphous insulators on monolayer channels", "design": {"channel": "MoSe2", "host": "Si", "guest": "Si", "share": 0.4, "nitrogen": 0.3}, "what": "one periodic stack of amorphous Si₁O₁.₂₂N₀.₅₂ and monolayer MoSe₂, with two interfaces", "formula": "Mo12H8N28O66Se24Si52", "method": "A stack is periodic, with one perfect trigonal prismatic sheet of 12 formula units between the two faces of a film of the insulator. The film was melted and quenched alone by the learned potential PET-MAD, with every mass set to 25 u, and four hydrogens on each face, which extra anions balance (two H₂O in an oxide). Restraints kept it within 21 Å, the anions apart, and each hydrogen on an anion near its face. That potential, with D3's dispersion, laid the sheet on the film and set the stack's height. Then r²SCAN+rVV10 relaxed its atoms for up to about eight steps at Γ, and r²SCAN at one other k-point lined up the sheet and the film's middle by the potentials at their atoms. The insulator's edges are medians over 6 cells of the glass alone, which PET-MAD quenched and r²SCAN relaxed. They are from PBE0 with 1/ε∞ of exact exchange, in one snapshot of PET-MAD's zero-point and 300 K vibrations. The sheet is cut from the 2H crystal, as r²SCAN+rVV10 relaxes that. Its edges are the free sheet's in HSE06, each moved as spin–orbit coupling moves r²SCAN's. The code is our DFT code, but for the crystal, the spin–orbit shifts and the glass's ε∞, which are VASP's.", "check_against_measurements": {"summary": "This method failed its check, against 20 barriers for holes by photoemission on MoS₂ and WS₂ of one or more layers. A change of insulator was 1.31 eV off (root mean square), where 0.5 was allowed and predicting no change gives 1.28. The values were 1.0 eV off, and the worst, one each of TiO₂ and ZnO, 2.5 eV. Three changes of channel on silica were 0.95 eV off, against 0.57. Six conduction edges by internal photoemission were from 0.4 eV too low to 1.4 eV too high. These figures are from before hydrogen was tethered to the anions in the melt. The channel's gap, which the barrier for electrons subtracts, is unchecked, as are the density, the permittivity and the bonds.", "properties": {}}, "caveats": ["The barriers rest on the dipoles of the film's faces, which the potential and the assumed amount of hydrogen set, and the standard errors leave that out. The potential feels no long-range field, and nothing keeps a film unpolarised. So a stack's barriers are for the film's middle, between faces whose own can differ by 2 eV. An insulator that is grown on a sheet may meet it quite differently, and its screening of the sheet's gap isn't included.", "A stack has a gap if r²SCAN gives it over 0.3 eV at its one k-point. The others are averaged in, and the mean is unsound if they are the majority.", "By our own rule, a cell is partly crystallised if its cations' strongest Bragg peak is over half a perfect crystal's. Glassy ones have 0.15 to 0.4 of it, and some lie between.", "The hybrid's gaps of these glasses can miss those of real films by about 2 eV either way. Silica's is 9.9 eV against a measured 8.9 (Afanas'ev and Stesmans, 2000).", "The quick quench leaves defects in some films, such as molecules of water, or silicon with under four anions."], "this_stack": {"electron_barrier_ev": 3.329, "hole_barrier_ev": 1.448, "r2scan_gap_at_one_k_point_ev": 0.005}, "mean_of_all_stacks": {"electron_barrier_ev": 2.348, "hole_barrier_ev": 2.429, "percent_with_a_gap": 68.75}, "partly_crystallised": false, "strongest_bragg_peak_of_the_cations": 0.297, "closest_pair_across_without_hydrogen": {"atoms": "Se–Si", "angstrom": 2.62}, "hydrogens_on_no_anion": 0, "oxygens_with_two_or_more_hydrogens": 0, "silicons_with_under_four_anions": 2, "quench_ps": 13.8, "structure_from_learned_potential": {"lattice_angstrom": [[11.46, 0.0, 0.0], [-5.73, 9.924, 0.0], [0.0, 0.0, 26.789]], "sites_fractional": [["Mo", 0.144, 0.6617, 0.0607], ["Se", 0.8108, 0.3295, 0.9983], ["Se", 0.8111, 0.3282, 0.1219], ["Mo", 0.311, 0.9953, 0.0605], ["Se", 0.9766, 0.6607, 0.9997], ["Se", 0.9768, 0.6619, 0.1223], ["Mo", 0.1441, 0.1616, 0.0601], ["Se", 0.8106, 0.8271, 0.998], ["Se", 0.8096, 0.8298, 0.1217], ["Mo", 0.3105, 0.4961, 0.0608], ["Se", 0.9783, 0.1623, 0.9978], ["Se", 0.9761, 0.1612, 0.1199], ["Mo", 0.4767, 0.8285, 0.0602], ["Se", 0.1452, 0.4967, 0.9983], ["Se", 0.1434, 0.495, 0.1224], ["Mo", 0.4778, 0.3293, 0.0606], ["Se", 0.1436, 0.9942, 0.9991], ["Se", 0.1443, 0.9953, 0.1221], ["Mo", 0.6439, 0.6623, 0.0605], ["Se", 0.3114, 0.3301, 0.9995], ["Se", 0.3101, 0.3285, 0.1224], ["Mo", 0.8096, 0.9941, 0.0591], ["Se", 0.4773, 0.6624, 0.9992], ["Se", 0.4773, 0.6625, 0.1224], ["Mo", 0.6441, 0.1618, 0.0601], ["Se", 0.3098, 0.8285, 0.9986], ["Se", 0.3109, 0.8288, 0.1224], ["Mo", 0.8103, 0.4952, 0.0608], ["Se", 0.4771, 0.1624, 0.9987], ["Se", 0.4781, 0.1623, 0.1222], ["Mo", 0.9763, 0.8279, 0.0606], ["Se", 0.6439, 0.4954, 0.9988], ["Se", 0.6438, 0.496, 0.1224], ["Mo", 0.9782, 0.3298, 0.0597], ["Se", 0.6427, 0.9949, 0.9979], ["Se", 0.6438, 0.9946, 0.1213], ["N", 0.9746, 0.7974, 0.8967], ["N", 0.3099, 0.4346, 0.4978], ["Si", 0.7372, 0.1501, 0.7166], ["Si", 0.2526, 0.4669, 0.3226], ["O", 0.4215, 0.5492, 0.8888], ["O", 0.8598, 0.7435, 0.2312], ["Si", 0.4692, 0.6944, 0.3784], ["Si", 0.1628, 0.7828, 0.7982], ["Si", 0.7574, 0.8767, 0.8114], ["Si", 0.6767, 0.1283, 0.5223], ["Si", 0.5946, 0.2238, 0.7918], ["O", 0.6563, 0.2594, 0.5207], ["N", 0.3954, 0.2357, 0.3694], ["Si", 0.5047, 0.1631, 0.6831], ["O", 0.6313, 0.7726, 0.3742], ["O", 0.6004, 0.8429, 0.5742], ["O", 0.6931, 0.6073, 0.7435], ["N", 0.2407, 0.9105, 0.3731], ["O", 0.9102, 0.9808, 0.4799], ["N", 0.3579, 0.3631, 0.5929], ["O", 0.6462, 0.7537, 0.8452], ["O", 0.1705, 0.1563, 0.4575], ["O", 0.1554, 0.5385, 0.8445], ["Si", 0.5392, 0.2597, 0.4867], ["N", 0.8159, 0.791, 0.5791], ["O", 0.266, 0.3361, 0.3055], ["O", 0.091, 0.6082, 0.3432], ["Si", 0.7593, 0.6517, 0.5396], ["O", 0.9424, 0.1592, 0.3066], ["Si", 0.3686, 0.9716, 0.5108], ["Si", 0.4415, 0.4498, 0.5373], ["O", 0.6381, 0.3797, 0.7916], ["N", 0.5888, 0.5997, 0.5535], ["O", 0.1815, 0.5621, 0.4452], ["O", 0.1956, 0.0951, 0.609], ["N", 0.3786, 0.7023, 0.5155], ["N", 0.5229, 0.9841, 0.5167], ["Si", 0.3752, 0.9012, 0.3494], ["N", 0.8493, 0.0746, 0.4], ["O", 0.8463, 0.6751, 0.6669], ["O", 0.7645, 0.6024, 0.8384], ["Si", 0.3482, 0.3832, 0.8902], ["O", 0.8432, 0.7403, 0.3923], ["O", 0.8904, 0.8601, 0.8139], ["O", 0.0037, 0.6956, 0.8098], ["Si", 0.1937, 0.9201, 0.3116], ["Si", 0.6957, 0.6381, 0.685], ["N", 0.6509, 0.9982, 0.6814], ["O", 0.6042, 0.2501, 0.4284], ["Si", 0.7567, 0.374, 0.399], ["Si", 0.5269, 0.8343, 0.5195], ["N", 0.2557, 0.0866, 0.2889], ["Si", 0.0616, 0.0051, 0.4764], ["Si", 0.5187, 0.2051, 0.3686], ["O", 0.0631, 0.8253, 0.6121], ["O", 0.8007, 0.5197, 0.2735], ["Si", 0.1681, 0.6564, 0.2896], ["O", 0.956, 0.2854, 0.843], ["Si", 0.2204, 0.3152, 0.738], ["O", 0.2654, 0.8665, 0.4701], ["N", 0.9815, 0.0253, 0.2331], ["O", 0.7456, 0.1212, 0.5746], ["O", 0.4646, 0.2734, 0.6683], ["Si", 0.7393, 0.7358, 0.3524], ["Si", 0.902, 0.7257, 0.611], ["O", 0.825, 0.1552, 0.7636], ["O", 0.2976, 0.9519, 0.5654], ["N", 0.4168, 0.6878, 0.8006], ["O", 0.0923, 0.9577, 0.5284], ["Si", 0.4927, 0.6308, 0.8355], ["O", 0.0636, 0.2984, 0.223], ["Si", 0.0759, 0.5289, 0.398], ["O", 0.0638, 0.9035, 0.4359], ["Si", 0.2552, 0.5957, 0.7932], ["Si", 0.8701, 0.0345, 0.3434], ["Si", 0.1895, 0.2298, 0.5933], ["O", 0.287, 0.0575, 0.8921], ["O", 0.2115, 0.5412, 0.276], ["Si", 0.3538, 0.2558, 0.3125], ["Si", 0.9707, 0.1773, 0.6715], ["Si", 0.1704, 0.2824, 0.486], ["N", 0.1917, 0.9445, 0.7874], ["O", 0.1878, 0.3286, 0.8768], ["O", 0.428, 0.6125, 0.4286], ["N", 0.2837, 0.8313, 0.2929], ["O", 0.2665, 0.2054, 0.7562], ["Si", 0.3045, 0.0855, 0.7573], ["Si", 0.6556, 0.4489, 0.3049], ["O", 0.5041, 0.3575, 0.2805], ["N", 0.2026, 0.4194, 0.7799], ["N", 0.6718, 0.3367, 0.3439], ["Si", 0.7308, 0.9091, 0.6925], ["Si", 0.1634, 0.9578, 0.5799], ["O", 0.1184, 0.2133, 0.5402], ["O", 0.8018, 0.1143, 0.2242], ["Si", 0.9085, 0.7407, 0.8387], ["O", 0.3584, 0.0505, 0.706], ["N", 0.9041, 0.3722, 0.4071], ["Si", 0.655, 0.7476, 0.5954], ["Si", 0.9053, 0.2371, 0.4338], ["O", 0.7626, 0.5015, 0.4246], ["O", 0.0822, 0.2432, 0.628], ["O", 0.7266, 0.8802, 0.7525], ["Si", 0.9289, 0.8815, 0.2668], ["Si", 0.8797, 0.6571, 0.4332], ["O", 0.8229, 0.6852, 0.4849], ["O", 0.4054, 0.5895, 0.333], ["Si", 0.7031, 0.1145, 0.6317], ["N", 0.8323, 0.8875, 0.3166], ["N", 0.0279, 0.8245, 0.294], ["Si", 0.154, 0.8314, 0.4262], ["N", 0.8483, 0.2273, 0.6669], ["O", 0.5025, 0.0586, 0.3509], ["Si", 0.1171, 0.3827, 0.8366], ["Si", 0.6524, 0.5241, 0.7958], ["O", 0.0524, 0.2949, 0.4577], ["O", 0.1448, 0.4344, 0.3665], ["O", 0.3272, 0.3954, 0.6924], ["Si", 0.3049, 0.9972, 0.8395], ["O", 0.0519, 0.6347, 0.2474], ["O", 0.1978, 0.6865, 0.7648], ["N", 0.6623, 0.759, 0.6616], ["Si", 0.3189, 0.5832, 0.4733], ["O", 0.5804, 0.5137, 0.6538], ["N", 0.6223, 0.1975, 0.7302], ["Si", 0.8131, 0.1668, 0.8231], ["O", 0.843, 0.5934, 0.5726], ["O", 0.2663, 0.8404, 0.8487], ["N", 0.4288, 0.1247, 0.8045], ["O", 0.6664, 0.5909, 0.3253], ["O", 0.692, 0.2012, 0.8306], ["O", 0.514, 0.3794, 0.5031], ["O", 0.8879, 0.0111, 0.6733], ["O", 0.4004, 0.1201, 0.4901], ["O", 0.577, 0.1453, 0.6334], ["O", 0.0652, 0.2237, 0.7204], ["N", 0.7775, 0.0142, 0.8443], ["O", 0.4251, 0.8085, 0.3758], ["N", 0.0301, 0.6639, 0.4254], ["N", 0.7856, 0.139, 0.4771], ["Si", 0.7857, 0.9936, 0.4596], ["O", 0.5082, 0.5051, 0.811], ["O", 0.6471, 0.8642, 0.476], ["Si", 0.9516, 0.1557, 0.2449], ["Si", 0.4302, 0.3872, 0.6521], ["Si", 0.9327, 0.6675, 0.2617], ["H", 0.108, 0.3839, 0.241], ["H", 0.2202, 0.0815, 0.2537], ["H", 0.0222, 0.026, 0.1994], ["H", 0.7822, 0.1864, 0.2209], ["H", 0.0066, 0.8957, 0.9029], ["H", 0.3284, 0.1563, 0.8922], ["H", 0.7495, 0.99, 0.8802], ["H", 0.0477, 0.7779, 0.9074]]}, "structure_after_r2scan": {"lattice_angstrom": [[11.46, 0.0, 0.0], [-5.73, 9.924, 0.0], [0.0, 0.0, 26.789]], "sites_fractional": [["Mo", 0.1236, 0.689, 0.0573], ["Se", 0.7904, 0.3569, 0.9946], ["Se", 0.7906, 0.3546, 0.119], ["Mo", 0.2908, 0.0233, 0.0561], ["Se", 0.9548, 0.6859, 0.9964], ["Se", 0.9566, 0.689, 0.1192], ["Mo", 0.1232, 0.1891, 0.0551], ["Se", 0.7897, 0.8541, 0.9937], ["Se", 0.7894, 0.8565, 0.1183], ["Mo", 0.2905, 0.5256, 0.0567], ["Se", 0.9558, 0.1897, 0.9932], ["Se", 0.9565, 0.1874, 0.1164], ["Mo", 0.4564, 0.8571, 0.0568], ["Se", 0.1235, 0.5242, 0.9943], ["Se", 0.1235, 0.5222, 0.1192], ["Mo", 0.4576, 0.357, 0.0563], ["Se", 0.1223, 0.0205, 0.9942], ["Se", 0.124, 0.0235, 0.1175], ["Mo", 0.6232, 0.6893, 0.0566], ["Se", 0.2926, 0.36, 0.9953], ["Se", 0.2893, 0.356, 0.118], ["Mo", 0.7893, 0.0218, 0.0553], ["Se", 0.4577, 0.6929, 0.9949], ["Se", 0.4571, 0.6907, 0.1189], ["Mo", 0.6239, 0.1896, 0.0564], ["Se", 0.2891, 0.8555, 0.9945], ["Se", 0.2904, 0.8574, 0.119], ["Mo", 0.7888, 0.5215, 0.0577], ["Se", 0.4578, 0.1906, 0.9944], ["Se", 0.4571, 0.19, 0.1184], ["Mo", 0.9554, 0.8546, 0.0566], ["Se", 0.6246, 0.5232, 0.9944], ["Se", 0.622, 0.5226, 0.1193], ["Mo", 0.9574, 0.3564, 0.0562], ["Se", 0.622, 0.0227, 0.9939], ["Se", 0.6245, 0.023, 0.118], ["N", 0.9911, 0.8029, 0.8933], ["N", 0.3155, 0.4297, 0.4988], ["Si", 0.7443, 0.145, 0.7176], ["Si", 0.2571, 0.4632, 0.323], ["O", 0.4238, 0.5522, 0.8915], ["O", 0.8641, 0.739, 0.2313], ["Si", 0.4741, 0.6901, 0.379], ["Si", 0.1665, 0.7713, 0.7969], ["Si", 0.7622, 0.8703, 0.8117], ["Si", 0.6823, 0.1227, 0.5234], ["Si", 0.6006, 0.2158, 0.7931], ["O", 0.6609, 0.2532, 0.5222], ["N", 0.4003, 0.231, 0.3709], ["Si", 0.5127, 0.1581, 0.6837], ["O", 0.6363, 0.7692, 0.3751], ["O", 0.6005, 0.8327, 0.5758], ["O", 0.6918, 0.5977, 0.7457], ["N", 0.245, 0.9065, 0.3741], ["O", 0.9165, 0.9758, 0.4819], ["N", 0.3637, 0.3561, 0.5937], ["O", 0.6491, 0.7489, 0.8463], ["O", 0.1774, 0.1502, 0.4588], ["O", 0.1659, 0.5306, 0.8452], ["Si", 0.5439, 0.2531, 0.4882], ["N", 0.82, 0.7856, 0.5812], ["O", 0.2718, 0.3327, 0.3067], ["O", 0.0926, 0.6023, 0.3436], ["Si", 0.7646, 0.6471, 0.5413], ["O", 0.941, 0.1526, 0.3073], ["Si", 0.3736, 0.9653, 0.512], ["Si", 0.4478, 0.4441, 0.5384], ["O", 0.6433, 0.3716, 0.7942], ["N", 0.5933, 0.5943, 0.5546], ["O", 0.1872, 0.5584, 0.4456], ["O", 0.2033, 0.0884, 0.6101], ["N", 0.3837, 0.6976, 0.515], ["N", 0.5281, 0.9777, 0.5171], ["Si", 0.3793, 0.8957, 0.3503], ["N", 0.855, 0.0688, 0.4015], ["O", 0.85, 0.6698, 0.6693], ["O", 0.7711, 0.5977, 0.8402], ["Si", 0.3493, 0.389, 0.8997], ["O", 0.8481, 0.7353, 0.3934], ["O", 0.8927, 0.8495, 0.8113], ["O", 0.0072, 0.6844, 0.8086], ["Si", 0.1975, 0.9161, 0.3123], ["Si", 0.6983, 0.6309, 0.6869], ["N", 0.6556, 0.9931, 0.6821], ["O", 0.6082, 0.2441, 0.4295], ["Si", 0.7618, 0.3694, 0.4006], ["Si", 0.535, 0.8302, 0.5206], ["N", 0.2608, 0.0828, 0.2901], ["Si", 0.0674, 0.9993, 0.4781], ["Si", 0.5242, 0.1998, 0.3699], ["O", 0.0676, 0.8188, 0.6142], ["O", 0.8058, 0.5168, 0.2752], ["Si", 0.1703, 0.6503, 0.29], ["O", 0.9627, 0.2789, 0.8444], ["Si", 0.2257, 0.3034, 0.738], ["O", 0.2732, 0.8605, 0.4703], ["N", 0.9843, 0.0213, 0.234], ["O", 0.7502, 0.1117, 0.5753], ["O", 0.4688, 0.266, 0.6699], ["Si", 0.7441, 0.7312, 0.3536], ["Si", 0.906, 0.7201, 0.6131], ["O", 0.8315, 0.1494, 0.7646], ["O", 0.3017, 0.942, 0.5664], ["N", 0.4221, 0.6689, 0.7968], ["O", 0.098, 0.9503, 0.5298], ["Si", 0.4993, 0.6226, 0.8371], ["O", 0.0596, 0.2913, 0.2231], ["Si", 0.0798, 0.5233, 0.3985], ["O", 0.068, 0.8966, 0.4377], ["Si", 0.2574, 0.5828, 0.7922], ["Si", 0.872, 0.0279, 0.3444], ["Si", 0.1957, 0.2223, 0.5942], ["O", 0.2889, 0.0387, 0.8921], ["O", 0.2136, 0.5351, 0.2766], ["Si", 0.3585, 0.2517, 0.3134], ["Si", 0.9755, 0.1681, 0.6725], ["Si", 0.1758, 0.276, 0.4871], ["N", 0.1979, 0.9333, 0.7864], ["O", 0.1945, 0.3208, 0.8786], ["O", 0.4333, 0.6067, 0.429], ["N", 0.2867, 0.8254, 0.2945], ["O", 0.2731, 0.1958, 0.7566], ["Si", 0.3108, 0.0757, 0.7569], ["Si", 0.6606, 0.4454, 0.3064], ["O", 0.5087, 0.3531, 0.2823], ["N", 0.208, 0.4083, 0.7806], ["N", 0.6754, 0.3327, 0.3455], ["Si", 0.7326, 0.9019, 0.6935], ["Si", 0.1685, 0.9497, 0.5814], ["O", 0.1246, 0.2069, 0.5412], ["O", 0.7989, 0.1006, 0.2246], ["Si", 0.9161, 0.7353, 0.8376], ["O", 0.3667, 0.042, 0.706], ["N", 0.9093, 0.367, 0.4081], ["Si", 0.6586, 0.7404, 0.5973], ["Si", 0.9111, 0.2318, 0.4348], ["O", 0.7679, 0.4964, 0.4262], ["O", 0.0881, 0.2334, 0.6294], ["O", 0.7266, 0.8732, 0.7536], ["Si", 0.9317, 0.8767, 0.267], ["Si", 0.8845, 0.6527, 0.4348], ["O", 0.8283, 0.681, 0.4865], ["O", 0.4097, 0.5872, 0.3331], ["Si", 0.7102, 0.11, 0.6324], ["N", 0.835, 0.8809, 0.317], ["N", 0.0325, 0.8213, 0.2942], ["Si", 0.1592, 0.8263, 0.4274], ["N", 0.8557, 0.2205, 0.6677], ["O", 0.5067, 0.0532, 0.3527], ["Si", 0.1232, 0.3733, 0.8376], ["Si", 0.6579, 0.5159, 0.7983], ["O", 0.0586, 0.2892, 0.4585], ["O", 0.1508, 0.4316, 0.3674], ["O", 0.3318, 0.387, 0.693], ["Si", 0.31, 0.9839, 0.8386], ["O", 0.0555, 0.6304, 0.2475], ["O", 0.2016, 0.6735, 0.764], ["N", 0.6631, 0.7505, 0.6634], ["Si", 0.3226, 0.5746, 0.473], ["O", 0.5859, 0.5065, 0.6549], ["N", 0.6294, 0.1924, 0.7314], ["Si", 0.8194, 0.1595, 0.8242], ["O", 0.8483, 0.5889, 0.5743], ["O", 0.2715, 0.8264, 0.8471], ["N", 0.4341, 0.1144, 0.8049], ["O", 0.6689, 0.5852, 0.3272], ["O", 0.6977, 0.1928, 0.8321], ["O", 0.5195, 0.3738, 0.5036], ["O", 0.8905, 0.0019, 0.6746], ["O", 0.4048, 0.1139, 0.4918], ["O", 0.5858, 0.1431, 0.6339], ["O", 0.0702, 0.2122, 0.7216], ["N", 0.7863, 0.0078, 0.8454], ["O", 0.4281, 0.803, 0.3776], ["N", 0.0353, 0.6588, 0.4261], ["N", 0.7908, 0.134, 0.478], ["Si", 0.7927, 0.989, 0.4611], ["O", 0.5138, 0.4941, 0.8168], ["O", 0.654, 0.8582, 0.4775], ["Si", 0.9498, 0.1485, 0.2458], ["Si", 0.436, 0.3801, 0.6528], ["Si", 0.9374, 0.6642, 0.2622], ["H", 0.1068, 0.3776, 0.2404], ["H", 0.2237, 0.0784, 0.2552], ["H", 0.0263, 0.024, 0.2003], ["H", 0.7708, 0.1668, 0.2237], ["H", 0.0207, 0.9013, 0.8984], ["H", 0.3322, 0.1359, 0.8939], ["H", 0.7593, 0.9833, 0.8816], ["H", 0.0671, 0.7872, 0.9035]]}, "definitions": "The barrier for holes is the channel's valence edge less the insulator's, and that for electrons is the insulator's conduction edge less the channel's. By our own rule, the glass's valence edge passes over one filled level for every 20 anions, which in oxides usually puts it 0.2 to 0.7 eV under the highest, and with nitrogen can put it further. Its conduction edge passes over up to as many empty levels that are spread over fewer than ten atoms.", "run_times": ["r²SCAN and HSE06 on the channel in our DFT code, 2 runs (3 to 12 atoms): 10 to 58 s each on 16 vCPUs (AMD EPYC).", "melt, quench and vibrations of the glass with PET-MAD, 6 runs (118 atoms): 2,823 to 2,901 s each on 4 vCPUs (AMD EPYC).", "r²SCAN relaxation of the glass in our DFT code, 6 runs (118 atoms): 81 to 374 s each on 16 vCPUs (AMD EPYC, Intel Xeon).", "levels of the glass in our DFT code, once with HSE06 and twice with dielectric-dependent PBE0, 6 runs (118 atoms): 159 to 203 s each on 16 vCPUs (AMD EPYC).", "melt and quench of the film with PET-MAD, 16 runs (154 atoms): 1,053 to 3,859 s each on 4 vCPUs (AMD EPYC, Intel Xeon).", "relaxation of the sheet on the film with PET-MAD and D3, 16 runs (190 atoms): 431 to 784 s each on 4 vCPUs (AMD EPYC, Intel Xeon).", "r²SCAN+rVV10 relaxation of the stack in our DFT code, 16 runs (190 atoms): 70 to 214 s each on 16 vCPUs (AMD EPYC, Intel Xeon)."]}